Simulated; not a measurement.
{"formula": "Y4PS2", "space_group": "C2/m", "property": "plasma frequency and Fermi velocity", "method": {"name": "r²SCAN", "program": "The DFT code and BoltzTraP2 26.3.1", "known_error": "In our tests on 28 metals, its plasma frequencies missed the measured ones by 13% in the median and were mostly too high, most of all in the magnets Fe and FeSn, at 1.7 and 2.6 times the measured."}, "notes": ["BoltzTraP2 interpolated the bands from 2576 irreducible k-points. The sums over the Fermi surface are at 300 K, without spin–orbit coupling. The plasma frequency is Drude's, unscreened. All electrons are taken to have one mean free path λ, which isn't calculated. Correlations that make electrons heavier are left out."], "values": {"plasma_frequency_eV": 2.35, "rms_fermi_velocity_1e5_m_per_s": 3.39, "resistivity_times_mean_free_path_1e-16_ohm_m2": 31.9, "lowest_plasma_frequency_eV": 2.1, "highest_plasma_frequency_eV": 2.64, "resistivity_times_mean_free_path_along_best_axis_1e-16_ohm_m2": 24.8, "resistivity_times_mean_free_path_along_worst_axis_1e-16_ohm_m2": 40.4}, "structure": {"cell": {"a": 14.663, "b": 3.894, "c": 6.633, "beta": 116.68}, "sites": [["Y", "4i", 0.123, 0, 0.4532], ["Y", "4i", 0.3767, 0, 0.038], ["P", "2a", 0, 0, 0], ["S", "4i", 0.2578, 0, 0.2604]], "relaxed_in": "r²SCAN", "starting_structure": "a calculated one from the Alexandria database"}, "ground_state": {"method": "r²SCAN", "program": "dft", "energy_above_hull_meV_per_atom": 105, "magnetic_order": "none"}, "notes_on_the_results": {"notes": ["The plasma frequency is 2.64 eV at 6° from the normal to the bc plane, 2.26 at 6° from c and 2.10 along b, with a root mean square of 2.35. On their own k-mesh, these sums have 0.44 states per eV and atom at the Fermi level.", "The resistivity times λ is 24.8 × 10⁻¹⁶ Ω m² at 5° from the normal to the bc plane, 34.5 at 5° from c and 40.4 along b, with a harmonic mean of 31.9."]}, "run_times": {"this_property": ["r²SCAN single point with band energies, 7 runs (7 atoms, 240 k-points): from 6 s (bands at 352 k-points) to 28 s (bands at 2,576 k-points) on 16 vCPUs, summing to 86 s.", "BoltzTraP2, band interpolation and Boltzmann transport, 4 runs (7 atoms, 3 bands): from 3 s (121 irreducible k-points) to 38 s (2,576 irreducible k-points) on 4 vCPUs (AMD EPYC), summing to 49 s.", "Together these used 26 vCPU-minutes."]}}